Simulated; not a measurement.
{"formula": "La2Mg12Pt7", "space_group": "P-6", "property": "relaxed structure and formation energy", "method": {"name": "r²SCAN", "program": "our DFT code", "known_error": "On alloys and other crystals with few anions or none in our tests, it missed measured formation enthalpies by 0.05 eV per atom and volumes by 1.5% on average. Its competing phases and elements may have used any of our builds. Put on one zero, their energies agreed within 0.13 meV per atom in nine of ten, but about one magnetic run in fifty ended in another state."}, "notes": ["A learned potential took the relaxation's first steps, and DFT finished it. No distortion of lower symmetry was looked for, except any that an order of spins or orbitals brings, so the crystal may be unstable against one.", "The values with spin–orbit coupling rest on a further run, with no atom moved. All the others leave it out. In our tests on six compounds, our DFT code and VASP differed by 0.01 eV per atom on average in the coupling's effect on the formation energy.", "The hull is built from a list of measured and predicted phases of these elements, in the same method. Most of those were relaxed by a learned potential and then loosely by DFT, which in a few left the potential's cell as it was.", "In our tests the cohesive energies of 22 transition metals missed by 0.4 eV per atom on average, and a compound carries its elements' errors in proportion.", "The states at the Fermi level are averaged over about 0.1 eV.", "A label such as La1 counts that element's sites, in the structure's order.", "The formation energy is relative to double hcp La, hcp Mg and fcc Pt.", "Our list of phases has no other structure of this formula, so none was compared."], "structure": {"cell": {"a": 10.843, "c": 4.083}, "sites": [["La", "1a", 0, 0, 0], ["La", "1d", "1/3", "2/3", 0.5], ["Mg", "3j", 0.0933, 0.381, 0], ["Mg", "3j", 0.391, 0.2206, 0], ["Mg", "3k", 0.0574, 0.7634, 0.5], ["Mg", "3k", 0.5388, 0.1174, 0.5], ["Pt", "1e", "2/3", "1/3", 0], ["Pt", "3j", 0.0853, 0.6215, 0], ["Pt", "3k", 0.2462, 0.0471, 0.5]], "relaxed_in": "r²SCAN", "before_relaxation": {"source": "a calculated one from the Alexandria database", "space_group": "P-6", "cell": {"a": 10.913, "c": 4.107}, "sites": [["La", "1a", 0, 0, 0], ["La", "1d", "1/3", "2/3", 0.5], ["Mg", "3j", 0.0921, 0.3799, 0], ["Mg", "3j", 0.3901, 0.2219, 0], ["Mg", "3k", 0.0586, 0.7649, 0.5], ["Mg", "3k", 0.5375, 0.1172, 0.5], ["Pt", "1e", "2/3", "1/3", 0], ["Pt", "3j", 0.0883, 0.6222, 0], ["Pt", "3k", 0.2453, 0.0484, 0.5]]}}, "values": {"formation_energy_eV_per_atom": -0.813, "energy_above_hull_meV_per_atom": 5, "cohesive_energy_eV_per_atom": 4.06, "band_gap_eV": 0.0, "states_at_fermi_level_per_eV_per_atom": 0.39, "unenhanced_sommerfeld_coefficient_mJ_per_K2_per_mol_of_atoms": 0.92, "density_g_per_cm3": 7.73, "volume_Å3_per_atom": 19.8, "magnetic_order": "none", "formation_energy_with_spin_orbit_eV_per_atom": -0.783, "band_gap_with_spin_orbit_eV": 0.0, "states_at_fermi_level_with_spin_orbit_per_eV_per_atom": 0.4, "dimensions_of_bonding": 3, "is_polar": false, "nearest_neighbours_Å": {"Mg–Pt": 2.6, "La–Pt": 3.19}, "neighbours": {"La1": "6 Pt at 3.19 Å and 12 Mg (6 at 3.57, 3 at 3.68 and 3 at 3.73 Å)", "La2": "6 Pt at 3.21 Å and 9 Mg (6 at 3.53 and 3 at 3.63 Å)", "Mg1": "4 Pt (1 at 2.65, 2 at 2.71 and 1 at 2.76 Å), 5 Mg (2 at 2.99, 1 at 3.00 and 2 at 3.25 Å) and 2 La at 3.53 Å", "Mg2": "4 Pt (1 at 2.60, 2 at 2.69 and 1 at 2.71 Å), 7 Mg (2 at 2.99, 1 at 3.00 and 4 at 3.13 Å) and 1 La at 3.68 Å", "Mg3": "4 Pt (2 at 2.66, 1 at 2.71 and 1 at 2.73 Å), 5 Mg (4 at 2.99 and 1 at 3.21 Å) and 3 La (2 at 3.57 and 1 at 3.63 Å)", "Mg4": "5 Pt (1 at 2.87, 2 at 2.89 and 2 at 2.99 Å) and 9 Mg at 3.13 to 3.53 Å", "Pt1": "9 Mg (3 at 2.60 and 6 at 2.89 Å) [tricapped trigonal prism]", "Pt2": "7 Mg at 2.65 to 2.99 Å and 2 La at 3.21 Å", "Pt3": "7 Mg at 2.69 to 2.87 Å and 2 La at 3.19 Å"}, "lowest_mixture_of_other_formulas": [{"formula": "LaMg5Pt3", "space_group": "Pnma", "share_of_atoms": 0.857, "formation_energy_eV_per_atom": -0.831, "structure_is_by_analogy": true}, {"formula": "Mg2Pt", "space_group": "I4/mcm", "share_of_atoms": 0.143, "formation_energy_eV_per_atom": -0.739, "structure_is_from": "the Materials Project"}], "energy_above_that_mixture_meV_per_atom": 5}, "notes_on_the_results": {"notes": ["The relaxed crystal is itself among the listed phases, one from Alexandria.", "No lower state came from starting with parallel spins."]}, "run_times": {"relaxation_and_ground_state": ["The learned potential PET-MAD, first guess at the structure, which DFT may not use (21 atoms): 13 s on 4 vCPUs (Intel Xeon).", "Our DFT code, r²SCAN single point (21 atoms, 54 k-points, spin-polarised): 41 s on 4 vCPUs (AMD EPYC).", "Our DFT code, r²SCAN single point, 4 runs (21 atoms): from 14 s to 18 s (both of those: 144 k-points, spin-polarised, light settings) on 16 vCPUs, summing to 62 s.", "Our DFT code, r²SCAN relaxation, 2 runs (21 atoms, 4 steps): 12 s (144 k-points) and 25 s (300 k-points) on 16 vCPUs (AMD EPYC).", "Our DFT code, r²SCAN single point with band energies (21 atoms, 160 k-points, bands at 72 k-points): 71 s on 16 vCPUs (AMD EPYC).", "Our DFT code, r²SCAN single point with density of states (21 atoms, 63 k-points, 504-point k-mesh for the density of states): 19 s on 16 vCPUs (AMD EPYC).", "Our DFT code, r²SCAN+SOC single point with density of states (21 atoms, 63 k-points, 504-point k-mesh for the density of states): 84 s on 16 vCPUs (AMD EPYC).", "Together these used 76 vCPU-minutes."]}}